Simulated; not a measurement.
{"formula": "ZrRh", "space_group": "Pnma", "property": "surface energy and work function", "of": {"face": "(1 0 0)", "termination": "Rh, with Zr at 0.80 Å beneath it as cut"}, "method": {"name": "r²SCAN on a slab", "program": "dft", "known_error": "In our r²SCAN tests, work functions were 0.2 eV too low on average and up to 0.7 (37 faces of 16 crystals), and five elements' mean surface energies within 21% of measurement; compounds' are untested."}, "notes": ["The surface stress is rough: in our test on one face of a metal, it went from 0.8 to 1.9 N/m with the mesh and the thickness.", "The slab is bare and stoichiometric. A learned potential (PET-OMat) chose its cut and starting positions, from which r²SCAN relaxed it. A reconstruction may have been missed, and no other thickness was tried."], "values": {"surface_energy_J_per_m2": 1.97, "work_function_eV": 4.03, "tensile_surface_stress_averaged_over_directions_N_per_m": 2.0, "outer_atoms_move_out_from_slab_middle_A": {"Rh": -0.28}}, "structure": {"cell": {"a": 6.147, "b": 4.475, "c": 5.261}, "sites": [["Zr", "4c", 0.1764, 0.25, 0.1409], ["Rh", "4c", 0.0467, 0.25, 0.67]], "relaxed_in": "r²SCAN", "starting_structure": "a calculated one from the Materials Project", "slab": {"atoms": 24, "thickness_A": 18.4, "surface_cell": {"a": 4.47, "b": 5.26, "gamma": 90.0}}}, "ground_state": {"method": "r²SCAN", "program": "dft", "energy_above_hull_meV_per_atom": 0, "magnetic_order": "none"}, "notes_on_the_results": {"notes": ["The cut breaks 25.5 Zr–Rh (2.80 to 2.81 Å), 17.0 Rh–Rh (2.92 to 3.19 Å) and 17.0 Zr–Zr (3.28 to 3.45 Å) bonds per nm², for the two new faces together."]}, "run_times": {"this_property": ["The learned potential PET-OMat, first guess at the structure, which DFT may not use (8 atoms): 13 s on 4 vCPUs (AMD EPYC).", "The learned potential PET-OMat, screening and relaxations of candidate slabs, 3 runs (at most 112 atoms): from 31 s (1 face) to 1.9 min (13 faces) on 16 vCPUs (Intel Xeon), summing to 2.9 min.", "r²SCAN relaxation in a fixed cell, 3 runs (cell with vacuum): from 36 s (24 atoms, 63 k-points, 6 steps) to 53 s (40 atoms, 28 k-points, 5 steps) on 16 vCPUs (AMD EPYC), summing to 2.2 min.", "r²SCAN single point, 6 runs: from 12 s (8 atoms, 1,521 k-points) to 42 s (40 atoms, 55 k-points, cell with vacuum) on 16 vCPUs (AMD EPYC), summing to 2.7 min.", "Together these used 2.1 vCPU-hours.", "These runs were for 3 cuts of its faces together."]}}